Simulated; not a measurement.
{"series": "Films of LiPd2Sn (space group Fm-3m) with diffuse faces", "what_changes": "the face and the current's direction", "about": "These values are gathered from the members' own records, and the series may have further members that aren't given here. A pair of members is compared in the methods that have both. The methods disagree on it if two put it in opposite orders, each by more than any stated margin, and it's otherwise too close to tell if one is within that margin. Signs are counted likewise. A percentage is null where the mean size is within the margin. Agreement between methods doesn't show that they're right.", "quantities": [{"quantity": "the resistivity at 10 nm and 295 K, in µΩ cm", "methods_and_checks": ["Plane-wave PAW DFT, on perfect crystals, each at its functional's own 0 K lattice. Each film or square line is a flawless single crystal at 295 K, with the bulk's bands, and with walls that are assumed to scatter every electron diffusely. Grain boundaries, liners, surface states and confinement are left out, so the narrowest widths only show that model's limit. It's solved in the relaxation-time approximation, in which each state takes the transport time of the nearest patch of the Fermi surface in the bulk's full Boltzmann solution for scattering by phonons. A mean is over 192 evenly spread orientations, as for long grains in series. This model passed its lab check on elemental metals' films. With diffuse faces the main method differed from 16 measured rises in resistivity of thin single-crystal films, of 6 elemental metals and nearly all from one laboratory, by 39% on average (12 too low), where our limit for passing is 50%, and gave about half of the one magnet's. It differed from 12 less certain values by a factor of 1.5 on average. An earlier study of this model missed a stricter limit on more films. Lines are unchecked. No compound has a firm check. The indices count a conventional cell whose a, b and c are 6.29, 6.29 and 6.29 Å. In r²SCAN, PBEsol and r²SCAN with spin–orbit coupling the program warned that its phonons hadn't converged with their meshes. Its lattice has imaginary harmonic phonons at 295 K in PBEsol, of up to 0.59i meV. Whether the real crystal keeps this structure wasn't calculated."], "members": [{"member": "(001), with the current along [110]", "r²SCAN": 14.9, "RPBE": 16.2, "r²SCAN with spin–orbit coupling": 15.2}, {"member": "(001), with the current at right angles to [110]", "r²SCAN": 14.9, "RPBE": 16.2, "r²SCAN with spin–orbit coupling": 15.2}, {"member": "(110), with the current along [1-10]", "r²SCAN": 12.1, "RPBE": 13.2, "r²SCAN with spin–orbit coupling": 12.3}, {"member": "(110), with the current at right angles to [1-10]", "r²SCAN": 13.4, "RPBE": 14.7, "r²SCAN with spin–orbit coupling": 13.7}, {"member": "(111), with the current along [10-1]", "r²SCAN": 13.5, "RPBE": 14.8, "r²SCAN with spin–orbit coupling": 13.7}, {"member": "(111), with the current at right angles to [10-1]", "r²SCAN": 13.5, "RPBE": 14.8, "r²SCAN with spin–orbit coupling": 13.7}], "agreement": {"margin": 0.1, "all methods": {"on_each_member's_sign": {"agree": 6, "disagree": 0}, "on_each_pair's_order": {"agree": 11, "disagree": 0, "too_close_to_tell": 4}}, "RPBE against r²SCAN": {"on_each_member's_sign": {"agree": 6, "disagree": 0}, "on_each_pair's_order": {"agree": 11, "disagree": 0, "too_close_to_tell": 4}, "mean_difference": 1.27, "mean_absolute_difference_as_percent_of_the_mean_size": 9.2, "mean_absolute_difference_in_changes_between_members_as_percent_of_their_mean_size": 5.4}, "r²SCAN with spin–orbit coupling against r²SCAN": {"on_each_member's_sign": {"agree": 6, "disagree": 0}, "on_each_pair's_order": {"agree": 11, "disagree": 0, "too_close_to_tell": 4}, "mean_difference": 0.25, "mean_absolute_difference_as_percent_of_the_mean_size": 1.8, "mean_absolute_difference_in_changes_between_members_as_percent_of_their_mean_size": 4.9}}}]}